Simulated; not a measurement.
{"formula": "Fe2(PO4)3", "space_group": "R-3c", "property": "a calculation that gave no result", "of": {"calculation": "the phonons' Boltzmann equation", "settings": {"functional": "r2SCAN+U", "temperature": 300, "grain": 100}}, "method": {"name": "the phonons' Boltzmann equation, for the crystal as relaxed in r²SCAN+U (U = 2.5 eV on Fe)", "program": "dft"}, "notes": ["The remaining notes are on the crystal's structure and ground state.", "r²SCAN+U can choose the wrong magnetic order, or give one to a crystal that really has none."], "caution": "The crystal's structure or ground state is in some doubt; see the notes after the results.", "structure": {"cell": {"a": 8.688, "c": 22.51}, "sites": [["Fe", "12c", 0, 0, 0.1446], ["P", "18e", 0.2825, 0, 0.25], ["O", "36f", 0.0345, 0.2039, 0.905], ["O", "36f", 0.0341, 0.2015, 0.1948]], "relaxed_in": "r²SCAN+U (U = 2.5 eV on Fe)", "starting_structure": "a calculated one from the Alexandria database"}, "ground_state": {"method": "r²SCAN+U", "program": "dft", "energy_above_hull_meV_per_atom": 184, "magnetic_order": "ferromagnetic"}, "notes_on_the_results": {"notes": ["The conductivity isn't settled, since in 1 of the first 2 pairs of displaced supercells the electrons settled with other magnetic moments than the crystal's at rest. The supercells have other k-points and another smearing than the ground state, which can change a metal's moments too.", "The remaining notes are on the crystal's structure and ground state.", "The Fe ions lie on a symmetry axis and, by a rough count from the net moment, may have their d level partly filled, and no run started from a Jahn–Teller distortion that alternates from ion to ion. So r²SCAN+U could have missed a gap that needs such a distortion, or an order of the orbitals or charges.", "The crystal comes out as a metal with its U, which suits insulators: a U favours moments, and an order of charges or orbitals that would open a gap can be missed."]}, "run_times": {"this_calculation": ["Drawing of randomly displaced supercells: 3 s on 4 vCPUs (AMD EPYC).", "r²SCAN+U single point, 4 runs (spin-polarised): from 93 s (102 atoms, 18 k-points) to 5.3 min (170 atoms, 12 k-points) on 16 vCPUs (AMD EPYC), summing to 14 min.", "Together these used 3.7 vCPU-hours."]}}